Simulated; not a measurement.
{"formula": "LiBH4", "space_group": "P6_3mc", "property": "band gap", "method": {"name": "HSE06, without phonons or spin–orbit coupling, but for the values that name the coupling", "program": "dft"}, "notes": ["HSE06's band edges were sought on its k-mesh, at points where the ground state's bands lie at or near their edges, and where its own levels pointed to a narrower gap. So a place that symmetry doesn't fix is usually taken from those bands, and is only rough.", "Coordinates of k are in the reciprocal axes of the conventional cell.", "The remaining notes are on the crystal's structure and ground state.", "A real form can lie above another if it is made at high pressure or temperature. DFT can also misrank two forms, as r²SCAN puts rutile above anatase, and hcp Co above bcc."], "caution": "The crystal's structure or ground state is in some doubt; see the notes after the results.", "structure": {"cell": {"a": 4.186, "c": 7.231}, "sites": [["Li", "2b", "1/3", "2/3", 0], ["B", "2b", "1/3", "2/3", 0.4281], ["H", "2b", "1/3", "2/3", 0.2606], ["H", "6c", 0.1757, 0.8243, 0.4852]], "relaxed_in": "r²SCAN", "starting_structure": "a calculated one from the Materials Project"}, "values": {"band_gap_eV": 8.13, "gap_type": "indirect", "valence_top_at": "near k = (0.03, 0, 0)", "conduction_bottom_at": "near k = (0.5, 0, 0.22)", "least_direct_gap_eV": 8.49, "least_direct_gap_at": "Γ", "band_gap_with_spin_orbit_eV": 8.13}, "ground_state": {"method": "r²SCAN", "program": "dft", "energy_above_hull_meV_per_atom": 35, "band_gap_eV": 7.31, "magnetic_order": "none"}, "notes_on_the_results": {"notes": ["Spin–orbit coupling doesn't change the gap in r²SCAN on this structure, and so is taken not to change HSE06's.", "The remaining notes are on the crystal's structure and ground state.", "The crystal lies 35 meV per atom above another structure of this formula, one from the Materials Project in space group Pnma."], "on_the_method": {"known_error": "In our tests on 19 crystals other than halides to which it gave over 6 eV, HSE06 missed the measured gap, mostly an edge of absorption, by 0.65 eV on average, and was usually too narrow."}}, "run_times": {"this_property": ["HSE06 single point with band energies (12 atoms, 75 k-points, bands at 8 k-points): 7 s on 16 vCPUs (AMD EPYC).", "r²SCAN+SOC single point with band energies (12 atoms, 144 k-points, with a search for the band edges over many further k-points): 6 s on 16 vCPUs (AMD EPYC).", "Together these used 3.5 vCPU-minutes.", "Of these, the runs added for a study of the band edges with spin–orbit coupling (methods run: r²SCAN+SOC) used 96 vCPU-seconds.", "A calculation may also rest on runs that weren't added for it."]}}